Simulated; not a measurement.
{"formula": "SrTm2O4", "space_group": "Pnma", "property": "band gap under pressure", "method": {"name": "r²SCAN, from cells of slightly less and more volume with the shape and atoms relaxed, at 0 K", "program": "our DFT code", "known_error": "In our tests of r²SCAN on nine mostly stiff crystals without moments, the gap's dE/d ln V was on average 1.0 eV from the measured one and its dE/dP 7 meV per GPa, though a soft crystal's error per GPa can be many times that; none of those tests used our PAW files with 4f in the core."}, "notes": ["With 4f held in the core, the band edges are those of the other electrons, and the real crystal may have a 4f level between them.", "The remaining notes are on the crystal's structure and ground state.", "Tm is calculated as trivalent, with its 4f electrons held in the core, so their moment and levels are left out. Its PAW file is pslibrary's, regenerated with an added f projector that was set by agreement with VASP.", "Tm's empty 4f level may really lie below the conduction band, and narrow the gap.", "The gap in r²SCAN is usually too narrow, unless a real 4f level lies inside it."], "caution": "Some of these results are doubtful; see the notes after them.", "structure": {"cell": {"a": 9.966, "b": 3.344, "c": 11.744}, "sites": [["Sr", "4c", 0.2467, 0.25, 0.1504], ["Tm", "4c", 0.0745, 0.25, 0.388], ["Tm", "4c", 0.0781, 0.25, 0.8907], ["O", "4c", 0.0747, 0.25, 0.5764], ["O", "4c", 0.2898, 0.25, 0.8296], ["O", "4c", 0.3773, 0.25, 0.5201], ["O", "4c", 0.4827, 0.25, 0.2834]], "relaxed_in": "r²SCAN", "starting_structure": "a measured one from the Crystallography Open Database"}, "values": {"gap_slope_with_pressure_meV_per_GPa": -2.8, "gap_slope_with_log_volume_eV": 0.37, "least_direct_gap_slope_with_log_volume_eV": 0.37, "hydrostatic_bulk_modulus_GPa": 133}, "ground_state": {"method": "r²SCAN", "program": "our DFT code", "energy_above_hull_meV_per_atom": 0, "band_gap_eV": 4.38, "magnetic_order_without_4f_moments": "none"}, "notes_on_the_results": {"notes": ["With 2% less and more volume (steps of 0.02 in ln V), and the shape and atoms relaxed, the pressure changes by +2.75 and −2.57 GPa, which is a bulk modulus of 133 GPa. Each 1% of volume changes a by 0.46%, b by 0.24% and c by 0.31%.", "The r²SCAN gap changes by −9 meV when squeezed and by +6 meV when stretched, so dE/d ln V is 0.37 eV and dE/dP is −2.8 meV per GPa.", "The gap stays direct, so the least direct gap has nearly the same slope.", "A slope of under 1 eV in the volume is within the method's error, so even its sign is unsure."]}, "run_times": {"this_property": ["Our DFT code, r²SCAN relaxation in a fixed cell, 6 runs (28 atoms, 108 k-points): from 17 s (2 steps) to 34 s (5 steps) on 16 vCPUs, summing to 2.7 min.", "Our DFT code, r²SCAN single point with band energies, 3 runs (28 atoms, 24 k-points, bands at 36 k-points): 12 to 15 s each on 16 vCPUs (AMD EPYC), summing to 41 s.", "Together these used 54 vCPU-minutes."]}}